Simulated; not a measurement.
{"material": "amorphous Hf₀.₆La₀.₄O₁.₃₁N₀.₃₃ on GaN", "family": "amorphous insulators on GaN and silicon carbide", "design": {"channel": "GaN", "host": "Hf", "guest": "La", "share": 0.4, "nitrogen": 0.2}, "what": "one periodic stack of amorphous Hf₀.₆La₀.₄O₁.₃₁N₀.₃₃ and GaN(0001), with two interfaces", "formula": "Ga120Hf24La16H18N134O60", "method": "Quenched from the melt with the learned potential PET-MAD, and partly relaxed in r²SCAN with the channel's inner planes held. The barriers use this stack's line-up, HSE06 edges for the channel, and dielectric-dependent PBE0 edges for the vibrating glass. The channel is two mirrored halves, whose backs are capped with hydrogen and face each other across a gap.", "check_against_measurements": {"summary": "Barriers for holes were compared with 18 photoemission values from three groups, mostly of simple oxides on GaN. A change of insulator within one group's values was 0.63 eV off, against 1.03 eV for predicting no change, but among the metal oxides alone it was hardly better than predicting no change. Barriers for electrons failed the same check (1.6 eV off, no better than no change), and oxynitrides, the interface's own dipole and the other properties are unchecked.", "properties": {"barrier for holes": {"bar": "missed, with an error in a change of 0.63 eV, where 0.5 was allowed and predicting no change gives 1.03", "least_change_taken_as_resolved": "0.65 eV"}}, "failed": {"barrier for electrons": "an error in a change of 1.63 eV, against a bar of 0.50 and 1.60 for predicting no change"}}, "known_limit": "Against 12 measured cases on GaN and SiC, ten of this method's conduction edges were within about 0.8 eV, as often high as low. MgO's was about 3 eV too low, and that of an oxide of Al and Ti 1.5 eV too high. So a change in the barrier for electrons between insulators was no better than predicting none.", "caveats": ["By our own rule, a cell is partly crystallised if its cations' strongest Bragg peak is over half a perfect crystal's. Glassy ones have 0.15 to 0.4 of it, and some lie between.", "The hybrid's gaps of these glasses can miss those of real films by about 2 eV either way. Silica's is 9.9 eV against a measured 8.9 (Afanas'ev and Stesmans, 2000), and MgO's barriers on GaN are 2.3 eV for holes and 0.1 for electrons, against a measured 1.2 and 2.8 (Supardan and colleagues, 2019)."], "against_photoemission": "This very pair wasn't compared. In the check's HfO₂ on GaN, the barrier for holes is 0.31 eV above the median of 2 series of measurements (whose values span 1.3 eV). Nitrogen moves the valence edge, and this design may miss by another amount.", "quench_ps": 13.8, "partly_crystallised": false, "strongest_bragg_peak_of_the_cations": 0.307, "barriers_ev": {"electrons": 1.894, "holes": -0.633}, "r2scan_gap_at_one_k_point_ev": 1.184, "largest_force_left_ev_angstrom": 0.535, "structure_from_learned_potential": {"lattice_angstrom": [[9.567, 5.524, 0.0], [-9.567, 5.524, 0.0], [0.0, 0.0, 47.056]], "sites_fractional": [["Ga", 0.0029, 0.5045, 0.5974], ["Ga", 0.1798, 0.8346, 0.5973], ["Ga", 0.998, 0.9938, 0.5955], ["Ga", 0.1605, 0.3254, 0.5956], ["Ga", 0.3346, 0.6659, 0.597], ["Ga", 0.3255, 0.1586, 0.5933], ["Ga", 0.4939, 0.491, 0.5972], ["Ga", 0.6697, 0.8403, 0.5973], ["Ga", 0.5027, 0.0, 0.5962], ["Ga", 0.6616, 0.3286, 0.5969], ["Ga", 0.8318, 0.6637, 0.5879], ["Ga", 0.8359, 0.1766, 0.5957], ["N", 0.17, 0.6668, 0.5824], ["N", 0.337, 0.998, 0.5815], ["N", 0.1598, 0.1613, 0.5813], ["N", 0.3311, 0.4958, 0.5836], ["N", 0.5004, 0.8312, 0.583], ["N", 0.4973, 0.3295, 0.5823], ["N", 0.6633, 0.666, 0.5845], ["N", 0.8355, 0.0047, 0.5832], ["N", 0.6654, 0.1672, 0.5821], ["N", 0.83, 0.4951, 0.5828], ["N", 0.0047, 0.8284, 0.5828], ["N", 0.0013, 0.3384, 0.5819], ["Ga", 0.1673, 0.6666, 0.5413], ["Ga", 0.3342, 0.9992, 0.5405], ["Ga", 0.1658, 0.1667, 0.5403], ["Ga", 0.3326, 0.4996, 0.5415], ["Ga", 0.4994, 0.833, 0.5413], ["Ga", 0.5002, 0.3331, 0.5409], ["Ga", 0.6636, 0.6667, 0.5407], ["Ga", 0.8336, 0.0011, 0.5413], ["Ga", 0.6661, 0.1664, 0.5409], ["Ga", 0.8332, 0.4967, 0.5403], ["Ga", 0.0033, 0.8349, 0.5402], ["Ga", 0.0002, 0.3339, 0.5409], ["N", 0.0, 0.5, 0.5275], ["N", 0.1667, 0.8333, 0.5275], ["N", 0.0, 0.0, 0.5275], ["N", 0.1667, 0.3333, 0.5275], ["N", 0.3333, 0.6667, 0.5275], ["N", 0.3333, 0.1667, 0.5275], ["N", 0.5, 0.5, 0.5275], ["N", 0.6667, 0.8333, 0.5275], ["N", 0.5, 0.0, 0.5275], ["N", 0.6667, 0.3333, 0.5275], ["N", 0.8333, 0.6667, 0.5275], ["N", 0.8333, 0.1667, 0.5275], ["Ga", 0.0, 0.5, 0.4859], ["Ga", 0.1667, 0.8333, 0.4859], ["Ga", 0.0, 0.0, 0.4859], ["Ga", 0.1667, 0.3333, 0.4859], ["Ga", 0.3333, 0.6667, 0.4859], ["Ga", 0.3333, 0.1667, 0.4859], ["Ga", 0.5, 0.5, 0.4859], ["Ga", 0.6667, 0.8333, 0.4859], ["Ga", 0.5, 0.0, 0.4859], ["Ga", 0.6667, 0.3333, 0.4859], ["Ga", 0.8333, 0.6667, 0.4859], ["Ga", 0.8333, 0.1667, 0.4859], ["N", 0.1667, 0.6667, 0.4723], ["N", 0.3333, 1.0, 0.4723], ["N", 0.1667, 0.1667, 0.4723], ["N", 0.3333, 0.5, 0.4723], ["N", 0.5, 0.8333, 0.4723], ["N", 0.5, 0.3333, 0.4723], ["N", 0.6667, 0.6667, 0.4723], ["N", 0.8333, 1.0, 0.4723], ["N", 0.6667, 0.1667, 0.4723], ["N", 0.8333, 0.5, 0.4723], ["N", 0.0, 0.8333, 0.4723], ["N", 1.0, 0.3333, 0.4723], ["Ga", 0.1667, 0.6667, 0.4307], ["Ga", 0.3333, 1.0, 0.4307], ["Ga", 0.1667, 0.1667, 0.4307], ["Ga", 0.3333, 0.5, 0.4307], ["Ga", 0.5, 0.8333, 0.4307], ["Ga", 0.5, 0.3333, 0.4307], ["Ga", 0.6667, 0.6667, 0.4307], ["Ga", 0.8333, 1.0, 0.4307], ["Ga", 0.6667, 0.1667, 0.4307], ["Ga", 0.8333, 0.5, 0.4307], ["Ga", 0.0, 0.8333, 0.4307], ["Ga", 1.0, 0.3333, 0.4307], ["N", 0.0, 0.5, 0.4171], ["N", 0.1667, 0.8333, 0.4171], ["N", 0.0, 0.0, 0.4171], ["N", 0.1667, 0.3333, 0.4171], ["N", 0.3333, 0.6667, 0.4171], ["N", 0.3333, 0.1667, 0.4171], ["N", 0.5, 0.5, 0.4171], ["N", 0.6667, 0.8333, 0.4171], ["N", 0.5, 0.0, 0.4171], ["N", 0.6667, 0.3333, 0.4171], ["N", 0.8333, 0.6667, 0.4171], ["N", 0.8333, 0.1667, 0.4171], ["Ga", 0.0, 0.5, 0.3755], ["Ga", 0.1667, 0.8333, 0.3755], ["Ga", 0.0, 0.0, 0.3755], ["Ga", 0.1667, 0.3333, 0.3755], ["Ga", 0.3333, 0.6667, 0.3755], ["Ga", 0.3333, 0.1667, 0.3755], ["Ga", 0.5, 0.5, 0.3755], ["Ga", 0.6667, 0.8333, 0.3755], ["Ga", 0.5, 0.0, 0.3755], ["Ga", 0.6667, 0.3333, 0.3755], ["Ga", 0.8333, 0.6667, 0.3755], ["Ga", 0.8333, 0.1667, 0.3755], ["N", 0.1667, 0.6667, 0.3619], ["N", 0.3333, 1.0, 0.3619], ["N", 0.1667, 0.1667, 0.3619], ["N", 0.3333, 0.5, 0.3619], ["N", 0.5, 0.8333, 0.3619], ["N", 0.5, 0.3333, 0.3619], ["N", 0.6667, 0.6667, 0.3619], ["N", 0.8333, 1.0, 0.3619], ["N", 0.6667, 0.1667, 0.3619], ["N", 0.8333, 0.5, 0.3619], ["N", 0.0, 0.8333, 0.3619], ["N", 1.0, 0.3333, 0.3619], ["H", 0.3333, 1.0, 0.3402], ["H", 0.1667, 0.1667, 0.3402], ["H", 0.3333, 0.5, 0.3402], ["H", 0.5, 0.8333, 0.3402], ["H", 0.6667, 0.6667, 0.3402], ["H", 0.6667, 0.1667, 0.3402], ["H", 0.8333, 0.5, 0.3402], ["H", 0.0, 0.8333, 0.3402], ["H", 1.0, 0.3333, 0.3402], ["Ga", 0.9952, 0.4999, 0.9955], ["Ga", 0.169, 0.8315, 0.9972], ["Ga", 0.9973, 0.9984, 0.9977], ["Ga", 0.1629, 0.3292, 0.0073], ["Ga", 0.3324, 0.6637, 0.9999], ["Ga", 0.3312, 0.163, 0.0021], ["Ga", 0.4983, 0.4932, 0.0037], ["Ga", 0.6618, 0.8298, 0.0034], ["Ga", 0.4953, 0.998, 0.9972], ["Ga", 0.6577, 0.3274, 0.0009], ["Ga", 0.8312, 0.664, 0.0075], ["Ga", 0.8268, 0.1572, 0.9979], ["N", 0.1632, 0.6628, 0.0118], ["N", 0.3298, 0.9948, 0.0137], ["N", 0.1607, 0.1615, 0.0146], ["N", 0.3303, 0.4974, 0.0144], ["N", 0.495, 0.8319, 0.014], ["N", 0.4952, 0.3277, 0.0162], ["N", 0.6643, 0.663, 0.0158], ["N", 0.833, 0.9979, 0.0136], ["N", 0.6654, 0.1623, 0.0129], ["N", 0.8289, 0.4949, 0.0133], ["N", 0.0014, 0.8322, 0.0123], ["N", 0.9937, 0.3301, 0.0109], ["Ga", 0.166, 0.6666, 0.0541], ["Ga", 0.3335, 0.9985, 0.0549], ["Ga", 0.1661, 0.1645, 0.0563], ["Ga", 0.334, 0.5015, 0.0565], ["Ga", 0.4988, 0.8341, 0.0553], ["Ga", 0.4997, 0.332, 0.0566], ["Ga", 0.6659, 0.6666, 0.0572], ["Ga", 0.8343, 0.0009, 0.0551], ["Ga", 0.6659, 0.1648, 0.0546], ["Ga", 0.8329, 0.4974, 0.0556], ["Ga", 0.0029, 0.8354, 0.0553], ["Ga", 0.9967, 0.333, 0.055], ["N", 0.0, 0.5, 0.0688], ["N", 0.1667, 0.8333, 0.0688], ["N", 0.0, 0.0, 0.0688], ["N", 0.1667, 0.3333, 0.0688], ["N", 0.3333, 0.6667, 0.0688], ["N", 0.3333, 0.1667, 0.0688], ["N", 0.5, 0.5, 0.0688], ["N", 0.6667, 0.8333, 0.0688], ["N", 0.5, 0.0, 0.0688], ["N", 0.6667, 0.3333, 0.0688], ["N", 0.8333, 0.6667, 0.0688], ["N", 0.8333, 0.1667, 0.0688], ["Ga", 0.0, 0.5, 0.1104], ["Ga", 0.1667, 0.8333, 0.1104], ["Ga", 0.0, 0.0, 0.1104], ["Ga", 0.1667, 0.3333, 0.1104], ["Ga", 0.3333, 0.6667, 0.1104], ["Ga", 0.3333, 0.1667, 0.1104], ["Ga", 0.5, 0.5, 0.1104], ["Ga", 0.6667, 0.8333, 0.1104], ["Ga", 0.5, 0.0, 0.1104], ["Ga", 0.6667, 0.3333, 0.1104], ["Ga", 0.8333, 0.6667, 0.1104], ["Ga", 0.8333, 0.1667, 0.1104], ["N", 0.1667, 0.6667, 0.124], ["N", 0.3333, 1.0, 0.124], ["N", 0.1667, 0.1667, 0.124], ["N", 0.3333, 0.5, 0.124], ["N", 0.5, 0.8333, 0.124], ["N", 0.5, 0.3333, 0.124], ["N", 0.6667, 0.6667, 0.124], ["N", 0.8333, 1.0, 0.124], ["N", 0.6667, 0.1667, 0.124], ["N", 0.8333, 0.5, 0.124], ["N", 0.0, 0.8333, 0.124], ["N", 1.0, 0.3333, 0.124], ["Ga", 0.1667, 0.6667, 0.1656], ["Ga", 0.3333, 1.0, 0.1656], ["Ga", 0.1667, 0.1667, 0.1656], ["Ga", 0.3333, 0.5, 0.1656], ["Ga", 0.5, 0.8333, 0.1656], ["Ga", 0.5, 0.3333, 0.1656], ["Ga", 0.6667, 0.6667, 0.1656], ["Ga", 0.8333, 1.0, 0.1656], ["Ga", 0.6667, 0.1667, 0.1656], ["Ga", 0.8333, 0.5, 0.1656], ["Ga", 0.0, 0.8333, 0.1656], ["Ga", 1.0, 0.3333, 0.1656], ["N", 0.0, 0.5, 0.1792], ["N", 0.1667, 0.8333, 0.1792], ["N", 0.0, 0.0, 0.1792], ["N", 0.1667, 0.3333, 0.1792], ["N", 0.3333, 0.6667, 0.1792], ["N", 0.3333, 0.1667, 0.1792], ["N", 0.5, 0.5, 0.1792], ["N", 0.6667, 0.8333, 0.1792], ["N", 0.5, 0.0, 0.1792], ["N", 0.6667, 0.3333, 0.1792], ["N", 0.8333, 0.6667, 0.1792], ["N", 0.8333, 0.1667, 0.1792], ["Ga", 0.0, 0.5, 0.2208], ["Ga", 0.1667, 0.8333, 0.2208], ["Ga", 0.0, 0.0, 0.2208], ["Ga", 0.1667, 0.3333, 0.2208], ["Ga", 0.3333, 0.6667, 0.2208], ["Ga", 0.3333, 0.1667, 0.2208], ["Ga", 0.5, 0.5, 0.2208], ["Ga", 0.6667, 0.8333, 0.2208], ["Ga", 0.5, 0.0, 0.2208], ["Ga", 0.6667, 0.3333, 0.2208], ["Ga", 0.8333, 0.6667, 0.2208], ["Ga", 0.8333, 0.1667, 0.2208], ["N", 0.1667, 0.6667, 0.2344], ["N", 0.3333, 1.0, 0.2344], ["N", 0.1667, 0.1667, 0.2344], ["N", 0.3333, 0.5, 0.2344], ["N", 0.5, 0.8333, 0.2344], ["N", 0.5, 0.3333, 0.2344], ["N", 0.6667, 0.6667, 0.2344], ["N", 0.8333, 1.0, 0.2344], ["N", 0.6667, 0.1667, 0.2344], ["N", 0.8333, 0.5, 0.2344], ["N", 0.0, 0.8333, 0.2344], ["N", 1.0, 0.3333, 0.2344], ["H", 0.3333, 1.0, 0.2561], ["H", 0.1667, 0.1667, 0.2561], ["H", 0.3333, 0.5, 0.2561], ["H", 0.5, 0.8333, 0.2561], ["H", 0.6667, 0.6667, 0.2561], ["H", 0.6667, 0.1667, 0.2561], ["H", 0.8333, 0.5, 0.2561], ["H", 0.0, 0.8333, 0.2561], ["H", 1.0, 0.3333, 0.2561], ["N", 0.9947, 0.9975, 0.9576], ["Hf", 0.3129, 0.3522, 0.7114], ["Hf", 0.7255, 0.9073, 0.7141], ["O", 0.516, 0.7992, 0.9171], ["La", 0.446, 0.5313, 0.8301], ["O", 0.5218, 0.9998, 0.6356], ["Hf", 0.4587, 0.3213, 0.9358], ["N", 0.8871, 0.0741, 0.6832], ["O", 0.1263, 0.3186, 0.7258], ["O", 0.9835, 0.8654, 0.8206], ["N", 0.241, 0.7303, 0.8994], ["O", 0.8329, 0.0781, 0.7412], ["O", 0.501, 0.4862, 0.9653], ["Hf", 0.832, 0.3882, 0.6617], ["La", 0.9977, 0.6244, 0.9167], ["O", 0.6487, 0.6908, 0.8591], ["O", 0.6478, 0.3321, 0.6371], ["N", 0.4438, 0.4722, 0.9104], ["Hf", 0.6497, 0.1641, 0.9393], ["N", 0.6721, 0.7832, 0.7491], ["O", 0.2258, 0.4185, 0.8635], ["La", 0.208, 0.9672, 0.7315], ["N", 0.6218, 0.3525, 0.9094], ["Hf", 0.3582, 0.8124, 0.9356], ["O", 0.2376, 0.9881, 0.7932], ["N", 0.6624, 0.3641, 0.7444], ["O", 0.2601, 0.2473, 0.6761], ["O", 0.714, 0.714, 0.9184], ["O", 0.1221, 0.6665, 0.8309], ["La", 0.3678, 0.8379, 0.8039], ["O", 0.8454, 0.5482, 0.6849], ["O", 0.5401, 0.518, 0.7854], ["Hf", 0.1581, 0.0799, 0.8189], ["O", 0.8926, 0.2769, 0.7991], ["O", 0.7932, 0.0244, 0.8391], ["O", 0.5135, 0.3471, 0.6943], ["O", 0.2968, 0.1381, 0.6313], ["La", 0.9414, 0.2213, 0.8711], ["O", 0.4826, 0.4621, 0.6366], ["Hf", 0.6348, 0.5331, 0.8893], ["O", 0.6098, 0.9497, 0.7915], ["O", 0.2191, 0.845, 0.6363], ["Hf", 0.7064, 0.039, 0.6586], ["O", 0.7449, 0.7563, 0.6937], ["O", 0.8419, 0.0044, 0.8987], ["O", 0.7624, 0.2563, 0.8526], ["O", 0.3144, 0.1346, 0.8481], ["O", 0.6435, 0.258, 0.8007], ["O", 0.9904, 0.9521, 0.6337], ["Hf", 0.5685, 0.2148, 0.7135], ["O", 0.1782, 0.7599, 0.7605], ["La", 0.5322, 0.6624, 0.6666], ["La", 0.1034, 0.3125, 0.7774], ["Hf", 0.5208, 0.6392, 0.9374], ["N", 0.2939, 0.1674, 0.9092], ["La", 0.5258, 0.1798, 0.871], ["O", 0.294, 0.2193, 0.7416], ["O", 0.007, 0.4686, 0.877], ["N", 0.488, 0.9993, 0.9571], ["O", 0.6778, 0.8634, 0.6361], ["O", 0.1858, 0.8439, 0.9566], ["O", 0.2998, 0.5839, 0.767], ["O", 0.6628, 0.8062, 0.9652], ["Hf", 0.4488, 0.2768, 0.6545], ["O", 0.4133, 0.0814, 0.6813], ["O", 0.2937, 0.524, 0.6882], ["N", 0.3952, 0.7064, 0.8401], ["Hf", 0.3749, 0.8986, 0.667], ["Hf", 0.1588, 0.4791, 0.654], ["O", 0.312, 0.164, 0.964], ["La", 0.0107, 0.7593, 0.6621], ["Hf", 0.8119, 0.9455, 0.939], ["Hf", 0.4908, 0.6178, 0.7583], ["O", 0.4426, 0.0778, 0.7423], ["O", 0.0125, 0.4114, 0.6855], ["Hf", 0.211, 0.6109, 0.8638], ["O", 0.9767, 0.5107, 0.9581], ["N", 0.0069, 0.5234, 0.637], ["Hf", 0.0649, 0.0954, 0.6637], ["O", 0.333, 0.6532, 0.637], ["O", 0.96, 0.8216, 0.756], ["La", 0.8782, 0.4958, 0.8395], ["N", 0.8809, 0.565, 0.7892], ["O", 0.081, 0.9603, 0.6889], ["N", 0.5568, 0.8861, 0.6883], ["O", 0.821, 0.2103, 0.634], ["La", 0.8097, 0.9163, 0.7872], ["O", 0.5003, 0.3916, 0.8589], ["O", 0.2753, 0.2898, 0.8063], ["La", 0.7574, 0.6067, 0.7288], ["Hf", 0.8086, 0.377, 0.7726], ["La", 0.4547, 0.2552, 0.7785], ["Hf", 0.7003, 0.1196, 0.8173], ["La", 0.5834, 0.8709, 0.8702], ["O", 0.1268, 0.3035, 0.6351], ["Hf", 0.1628, 0.0047, 0.9365], ["O", 0.617, 0.3013, 0.9632], ["O", 0.3514, 0.66, 0.9605], ["O", 0.5145, 0.0071, 0.8392], ["La", 0.9053, 0.8581, 0.87], ["O", 0.2064, 0.7799, 0.694], ["O", 0.9557, 0.3948, 0.7441], ["Hf", 0.0363, 0.7655, 0.7879], ["O", 0.4894, 0.5305, 0.7226], ["O", 0.6162, 0.0785, 0.9017], ["N", 0.7324, 0.215, 0.6914], ["O", 0.8437, 0.6139, 0.8763], ["Hf", 0.2872, 0.27, 0.8744], ["O", 0.0843, 0.125, 0.8582], ["O", 0.0269, 0.0947, 0.7898], ["Hf", 0.9128, 0.2351, 0.7124], ["O", 0.0404, 0.863, 0.9076], ["O", 0.7985, 0.1203, 0.957], ["La", 0.165, 0.5908, 0.7262]]}, "structure_after_r2scan": {"lattice_angstrom": [[9.567, 5.524, 0.0], [-9.567, 5.524, 0.0], [0.0, 0.0, 47.056]], "sites_fractional": [["Ga", 0.006, 0.5077, 0.5977], ["Ga", 0.1826, 0.8371, 0.5982], ["Ga", 0.0009, 0.9977, 0.5963], ["Ga", 0.1635, 0.3293, 0.5958], ["Ga", 0.3377, 0.6692, 0.5969], ["Ga", 0.3289, 0.1626, 0.594], ["Ga", 0.4971, 0.4946, 0.5976], ["Ga", 0.6724, 0.8443, 0.5976], ["Ga", 0.505, 0.0032, 0.5965], ["Ga", 0.6651, 0.3319, 0.5973], ["Ga", 0.8345, 0.6665, 0.5888], ["Ga", 0.8387, 0.1797, 0.5958], ["N", 0.1732, 0.6706, 0.5824], ["N", 0.3389, 0.0012, 0.5818], ["N", 0.1628, 0.1645, 0.5816], ["N", 0.334, 0.4986, 0.5834], ["N", 0.5032, 0.8349, 0.5828], ["N", 0.5006, 0.3329, 0.5825], ["N", 0.6663, 0.6695, 0.5842], ["N", 0.8387, 0.0078, 0.5831], ["N", 0.6677, 0.1701, 0.5821], ["N", 0.8325, 0.498, 0.5826], ["N", 0.0072, 0.8317, 0.5832], ["N", 0.0044, 0.3413, 0.5818], ["Ga", 0.1677, 0.6673, 0.5416], ["Ga", 0.3344, 0.9996, 0.541], ["Ga", 0.166, 0.167, 0.5407], ["Ga", 0.3329, 0.4998, 0.5418], ["Ga", 0.4998, 0.8335, 0.5416], ["Ga", 0.5005, 0.3334, 0.5413], ["Ga", 0.664, 0.6671, 0.5411], ["Ga", 0.834, 0.0017, 0.5416], ["Ga", 0.6662, 0.1667, 0.5412], ["Ga", 0.8333, 0.4971, 0.5407], ["Ga", 0.0037, 0.8352, 0.5408], ["Ga", 0.0007, 0.3344, 0.5411], ["N", 0.0, 0.5, 0.5275], ["N", 0.1667, 0.8333, 0.5275], ["N", 0.0, 0.0, 0.5275], ["N", 0.1667, 0.3333, 0.5275], ["N", 0.3333, 0.6667, 0.5275], ["N", 0.3333, 0.1667, 0.5275], ["N", 0.5, 0.5, 0.5275], ["N", 0.6667, 0.8333, 0.5275], ["N", 0.5, 0.0, 0.5275], ["N", 0.6667, 0.3333, 0.5275], ["N", 0.8333, 0.6667, 0.5275], ["N", 0.8333, 0.1667, 0.5275], ["Ga", 0.0, 0.5, 0.4859], ["Ga", 0.1667, 0.8333, 0.4859], ["Ga", 0.0, 0.0, 0.4859], ["Ga", 0.1667, 0.3333, 0.4859], ["Ga", 0.3333, 0.6667, 0.4859], ["Ga", 0.3333, 0.1667, 0.4859], ["Ga", 0.5, 0.5, 0.4859], ["Ga", 0.6667, 0.8333, 0.4859], ["Ga", 0.5, 0.0, 0.4859], ["Ga", 0.6667, 0.3333, 0.4859], ["Ga", 0.8333, 0.6667, 0.4859], ["Ga", 0.8333, 0.1667, 0.4859], ["N", 0.1667, 0.6667, 0.4723], ["N", 0.3333, 1.0, 0.4723], ["N", 0.1667, 0.1667, 0.4723], ["N", 0.3333, 0.5, 0.4723], ["N", 0.5, 0.8333, 0.4723], ["N", 0.5, 0.3333, 0.4723], ["N", 0.6667, 0.6667, 0.4723], ["N", 0.8333, 1.0, 0.4723], ["N", 0.6667, 0.1667, 0.4723], ["N", 0.8333, 0.5, 0.4723], ["N", 0.0, 0.8333, 0.4723], ["N", 1.0, 0.3333, 0.4723], ["Ga", 0.1667, 0.6667, 0.4307], ["Ga", 0.3333, 1.0, 0.4307], ["Ga", 0.1667, 0.1667, 0.4307], ["Ga", 0.3333, 0.5, 0.4307], ["Ga", 0.5, 0.8333, 0.4307], ["Ga", 0.5, 0.3333, 0.4307], ["Ga", 0.6667, 0.6667, 0.4307], ["Ga", 0.8333, 1.0, 0.4307], ["Ga", 0.6667, 0.1667, 0.4307], ["Ga", 0.8333, 0.5, 0.4307], ["Ga", 0.0, 0.8333, 0.4307], ["Ga", 1.0, 0.3333, 0.4307], ["N", 0.0, 0.5, 0.4171], ["N", 0.1667, 0.8333, 0.4171], ["N", 0.0, 0.0, 0.4171], ["N", 0.1667, 0.3333, 0.4171], ["N", 0.3333, 0.6667, 0.4171], ["N", 0.3333, 0.1667, 0.4171], ["N", 0.5, 0.5, 0.4171], ["N", 0.6667, 0.8333, 0.4171], ["N", 0.5, 0.0, 0.4171], ["N", 0.6667, 0.3333, 0.4171], ["N", 0.8333, 0.6667, 0.4171], ["N", 0.8333, 0.1667, 0.4171], ["Ga", 0.0, 0.5, 0.3755], ["Ga", 0.1667, 0.8333, 0.3755], ["Ga", 0.0, 0.0, 0.3755], ["Ga", 0.1667, 0.3333, 0.3755], ["Ga", 0.3333, 0.6667, 0.3755], ["Ga", 0.3333, 0.1667, 0.3755], ["Ga", 0.5, 0.5, 0.3755], ["Ga", 0.6667, 0.8333, 0.3755], ["Ga", 0.5, 0.0, 0.3755], ["Ga", 0.6667, 0.3333, 0.3755], ["Ga", 0.8333, 0.6667, 0.3755], ["Ga", 0.8333, 0.1667, 0.3755], ["N", 0.1667, 0.6667, 0.3619], ["N", 0.3333, 1.0, 0.3619], ["N", 0.1667, 0.1667, 0.3619], ["N", 0.3333, 0.5, 0.3619], ["N", 0.5, 0.8333, 0.3619], ["N", 0.5, 0.3333, 0.3619], ["N", 0.6667, 0.6667, 0.3619], ["N", 0.8333, 1.0, 0.3619], ["N", 0.6667, 0.1667, 0.3619], ["N", 0.8333, 0.5, 0.3619], ["N", 0.0, 0.8333, 0.3619], ["N", 1.0, 0.3333, 0.3619], ["H", 0.3333, 1.0, 0.3402], ["H", 0.1667, 0.1667, 0.3402], ["H", 0.3333, 0.5, 0.3402], ["H", 0.5, 0.8333, 0.3402], ["H", 0.6667, 0.6667, 0.3402], ["H", 0.6667, 0.1667, 0.3402], ["H", 0.8333, 0.5, 0.3402], ["H", 0.0, 0.8333, 0.3402], ["H", 1.0, 0.3333, 0.3402], ["Ga", 0.9976, 0.5047, 0.9955], ["Ga", 0.1711, 0.8351, 0.9958], ["Ga", 0.9992, 0.0044, 0.9982], ["Ga", 0.1647, 0.3326, 0.0064], ["Ga", 0.3364, 0.6698, 0.9976], ["Ga", 0.333, 0.166, 0.0021], ["Ga", 0.4994, 0.4957, 0.0033], ["Ga", 0.6668, 0.8365, 0.0006], ["Ga", 0.4974, 0.9996, 0.9991], ["Ga", 0.6587, 0.3282, 0.0009], ["Ga", 0.8326, 0.6663, 0.0066], ["Ga", 0.8281, 0.164, 0.9969], ["N", 0.1676, 0.6677, 0.0113], ["N", 0.3294, 0.9971, 0.014], ["N", 0.164, 0.1664, 0.015], ["N", 0.3319, 0.5018, 0.0137], ["N", 0.4994, 0.8324, 0.0138], ["N", 0.497, 0.3307, 0.0162], ["N", 0.666, 0.6676, 0.0148], ["N", 0.8338, 0.0031, 0.0133], ["N", 0.6668, 0.1657, 0.014], ["N", 0.8295, 0.4971, 0.0135], ["N", 0.0027, 0.8348, 0.0122], ["N", 0.9966, 0.3351, 0.0112], ["Ga", 0.1672, 0.6676, 0.0533], ["Ga", 0.333, 0.9986, 0.0548], ["Ga", 0.1663, 0.1653, 0.056], ["Ga", 0.3338, 0.5022, 0.0557], ["Ga", 0.4996, 0.8336, 0.0547], ["Ga", 0.4999, 0.3323, 0.0564], ["Ga", 0.6661, 0.6677, 0.0562], ["Ga", 0.8335, 0.0011, 0.0545], ["Ga", 0.6665, 0.1655, 0.0548], ["Ga", 0.8329, 0.4978, 0.0553], ["Ga", 0.0033, 0.8356, 0.0547], ["Ga", 0.9966, 0.3331, 0.0544], ["N", 0.0, 0.5, 0.0688], ["N", 0.1667, 0.8333, 0.0688], ["N", 0.0, 0.0, 0.0688], ["N", 0.1667, 0.3333, 0.0688], ["N", 0.3333, 0.6667, 0.0688], ["N", 0.3333, 0.1667, 0.0688], ["N", 0.5, 0.5, 0.0688], ["N", 0.6667, 0.8333, 0.0688], ["N", 0.5, 0.0, 0.0688], ["N", 0.6667, 0.3333, 0.0688], ["N", 0.8333, 0.6667, 0.0688], ["N", 0.8333, 0.1667, 0.0688], ["Ga", 0.0, 0.5, 0.1104], ["Ga", 0.1667, 0.8333, 0.1104], ["Ga", 0.0, 0.0, 0.1104], ["Ga", 0.1667, 0.3333, 0.1104], ["Ga", 0.3333, 0.6667, 0.1104], ["Ga", 0.3333, 0.1667, 0.1104], ["Ga", 0.5, 0.5, 0.1104], ["Ga", 0.6667, 0.8333, 0.1104], ["Ga", 0.5, 0.0, 0.1104], ["Ga", 0.6667, 0.3333, 0.1104], ["Ga", 0.8333, 0.6667, 0.1104], ["Ga", 0.8333, 0.1667, 0.1104], ["N", 0.1667, 0.6667, 0.124], ["N", 0.3333, 1.0, 0.124], ["N", 0.1667, 0.1667, 0.124], ["N", 0.3333, 0.5, 0.124], ["N", 0.5, 0.8333, 0.124], ["N", 0.5, 0.3333, 0.124], ["N", 0.6667, 0.6667, 0.124], ["N", 0.8333, 1.0, 0.124], ["N", 0.6667, 0.1667, 0.124], ["N", 0.8333, 0.5, 0.124], ["N", 0.0, 0.8333, 0.124], ["N", 1.0, 0.3333, 0.124], ["Ga", 0.1667, 0.6667, 0.1656], ["Ga", 0.3333, 1.0, 0.1656], ["Ga", 0.1667, 0.1667, 0.1656], ["Ga", 0.3333, 0.5, 0.1656], ["Ga", 0.5, 0.8333, 0.1656], ["Ga", 0.5, 0.3333, 0.1656], ["Ga", 0.6667, 0.6667, 0.1656], ["Ga", 0.8333, 1.0, 0.1656], ["Ga", 0.6667, 0.1667, 0.1656], ["Ga", 0.8333, 0.5, 0.1656], ["Ga", 0.0, 0.8333, 0.1656], ["Ga", 1.0, 0.3333, 0.1656], ["N", 0.0, 0.5, 0.1792], ["N", 0.1667, 0.8333, 0.1792], ["N", 0.0, 0.0, 0.1792], ["N", 0.1667, 0.3333, 0.1792], ["N", 0.3333, 0.6667, 0.1792], ["N", 0.3333, 0.1667, 0.1792], ["N", 0.5, 0.5, 0.1792], ["N", 0.6667, 0.8333, 0.1792], ["N", 0.5, 0.0, 0.1792], ["N", 0.6667, 0.3333, 0.1792], ["N", 0.8333, 0.6667, 0.1792], ["N", 0.8333, 0.1667, 0.1792], ["Ga", 0.0, 0.5, 0.2208], ["Ga", 0.1667, 0.8333, 0.2208], ["Ga", 0.0, 0.0, 0.2208], ["Ga", 0.1667, 0.3333, 0.2208], ["Ga", 0.3333, 0.6667, 0.2208], ["Ga", 0.3333, 0.1667, 0.2208], ["Ga", 0.5, 0.5, 0.2208], ["Ga", 0.6667, 0.8333, 0.2208], ["Ga", 0.5, 0.0, 0.2208], ["Ga", 0.6667, 0.3333, 0.2208], ["Ga", 0.8333, 0.6667, 0.2208], ["Ga", 0.8333, 0.1667, 0.2208], ["N", 0.1667, 0.6667, 0.2344], ["N", 0.3333, 1.0, 0.2344], ["N", 0.1667, 0.1667, 0.2344], ["N", 0.3333, 0.5, 0.2344], ["N", 0.5, 0.8333, 0.2344], ["N", 0.5, 0.3333, 0.2344], ["N", 0.6667, 0.6667, 0.2344], ["N", 0.8333, 1.0, 0.2344], ["N", 0.6667, 0.1667, 0.2344], ["N", 0.8333, 0.5, 0.2344], ["N", 0.0, 0.8333, 0.2344], ["N", 1.0, 0.3333, 0.2344], ["H", 0.3333, 1.0, 0.2561], ["H", 0.1667, 0.1667, 0.2561], ["H", 0.3333, 0.5, 0.2561], ["H", 0.5, 0.8333, 0.2561], ["H", 0.6667, 0.6667, 0.2561], ["H", 0.6667, 0.1667, 0.2561], ["H", 0.8333, 0.5, 0.2561], ["H", 0.0, 0.8333, 0.2561], ["H", 1.0, 0.3333, 0.2561], ["N", 0.0079, 0.0143, 0.9589], ["Hf", 0.3241, 0.3663, 0.7118], ["Hf", 0.7362, 0.9193, 0.7136], ["O", 0.508, 0.7765, 0.9122], ["La", 0.4514, 0.5408, 0.8297], ["O", 0.5267, 0.0072, 0.6354], ["Hf", 0.4623, 0.3218, 0.9353], ["N", 0.8958, 0.0878, 0.6828], ["O", 0.1366, 0.3316, 0.7254], ["O", 0.9947, 0.8801, 0.8195], ["N", 0.2353, 0.7436, 0.8976], ["O", 0.8465, 0.0891, 0.7409], ["O", 0.5012, 0.4858, 0.9653], ["Hf", 0.8401, 0.4009, 0.6627], ["La", 0.0011, 0.6319, 0.9164], ["O", 0.6535, 0.6984, 0.8594], ["O", 0.6563, 0.3429, 0.6372], ["N", 0.4474, 0.4704, 0.91], ["Hf", 0.6408, 0.1571, 0.94], ["N", 0.6849, 0.795, 0.7484], ["O", 0.2318, 0.4288, 0.8639], ["La", 0.2103, 0.9813, 0.7349], ["N", 0.6278, 0.3521, 0.9088], ["Hf", 0.3843, 0.8381, 0.9297], ["O", 0.2567, 0.0084, 0.7929], ["N", 0.6728, 0.3738, 0.745], ["O", 0.2712, 0.263, 0.6762], ["O", 0.7181, 0.6982, 0.9197], ["O", 0.1197, 0.6784, 0.8297], ["La", 0.3803, 0.8522, 0.8008], ["O", 0.8559, 0.561, 0.6855], ["O", 0.5496, 0.5318, 0.7849], ["Hf", 0.1693, 0.0919, 0.8182], ["O", 0.9073, 0.2888, 0.8008], ["O", 0.8031, 0.025, 0.8379], ["O", 0.5243, 0.3595, 0.6949], ["O", 0.3041, 0.1503, 0.6318], ["La", 0.9551, 0.2308, 0.8717], ["O", 0.4931, 0.4737, 0.6367], ["Hf", 0.6399, 0.5313, 0.8888], ["O", 0.6242, 0.9677, 0.79], ["O", 0.2246, 0.8524, 0.6367], ["Hf", 0.7145, 0.0509, 0.6587], ["O", 0.757, 0.7704, 0.693], ["O", 0.8317, 0.0075, 0.8988], ["O", 0.7647, 0.2466, 0.8559], ["O", 0.3217, 0.1437, 0.8477], ["O", 0.6619, 0.2763, 0.8032], ["O", 0.9983, 0.9634, 0.6344], ["Hf", 0.577, 0.2246, 0.7141], ["O", 0.1868, 0.7707, 0.7619], ["La", 0.539, 0.6718, 0.6674], ["La", 0.1185, 0.3275, 0.777], ["Hf", 0.5187, 0.6363, 0.9372], ["N", 0.3017, 0.1697, 0.9085], ["La", 0.5187, 0.174, 0.8708], ["O", 0.3071, 0.24, 0.743], ["O", 0.0124, 0.4767, 0.8763], ["N", 0.49, 0.9957, 0.9602], ["O", 0.6844, 0.8718, 0.636], ["O", 0.1854, 0.8516, 0.9556], ["O", 0.3147, 0.6038, 0.7667], ["O", 0.6784, 0.8176, 0.9624], ["Hf", 0.4575, 0.2863, 0.6556], ["O", 0.4263, 0.097, 0.6806], ["O", 0.302, 0.5386, 0.6882], ["N", 0.3961, 0.714, 0.8383], ["Hf", 0.3831, 0.9106, 0.6679], ["Hf", 0.1663, 0.4892, 0.6543], ["O", 0.3142, 0.1692, 0.9641], ["La", 0.0202, 0.775, 0.6644], ["Hf", 0.8381, 0.9095, 0.9334], ["Hf", 0.5031, 0.6329, 0.7579], ["O", 0.4495, 0.0886, 0.7427], ["O", 0.0202, 0.4236, 0.6856], ["Hf", 0.2125, 0.6239, 0.8622], ["O", 0.9777, 0.5253, 0.9585], ["N", 0.0131, 0.532, 0.6369], ["Hf", 0.0751, 0.1088, 0.6642], ["O", 0.339, 0.6585, 0.6363], ["O", 0.9697, 0.8267, 0.7571], ["La", 0.8731, 0.4889, 0.8397], ["N", 0.8833, 0.57, 0.7894], ["O", 0.0922, 0.9785, 0.6901], ["N", 0.5637, 0.8973, 0.6883], ["O", 0.8268, 0.2182, 0.6334], ["La", 0.8282, 0.9336, 0.7852], ["O", 0.5071, 0.3971, 0.8581], ["O", 0.2863, 0.305, 0.8075], ["La", 0.7673, 0.6191, 0.7298], ["Hf", 0.8188, 0.3854, 0.7728], ["La", 0.4679, 0.2691, 0.7796], ["Hf", 0.7124, 0.1281, 0.8175], ["La", 0.5861, 0.8773, 0.8679], ["O", 0.1338, 0.3139, 0.6352], ["Hf", 0.1692, 0.014, 0.9372], ["O", 0.6142, 0.2966, 0.9634], ["O", 0.3646, 0.6758, 0.9587], ["O", 0.5218, 0.0159, 0.8373], ["La", 0.9027, 0.8642, 0.8656], ["O", 0.2141, 0.7939, 0.6947], ["O", 0.9679, 0.4068, 0.7447], ["Hf", 0.0427, 0.7644, 0.7899], ["O", 0.4997, 0.5468, 0.722], ["O", 0.536, 0.0275, 0.9059], ["N", 0.7414, 0.2252, 0.6912], ["O", 0.8489, 0.6217, 0.8754], ["Hf", 0.2949, 0.2795, 0.8744], ["O", 0.0921, 0.1327, 0.8582], ["O", 0.0484, 0.1088, 0.787], ["Hf", 0.9235, 0.2473, 0.7125], ["O", 0.0022, 0.8777, 0.9116], ["O", 0.8018, 0.1504, 0.9577], ["La", 0.1744, 0.6042, 0.7264]]}, "definitions": "The barrier for holes is the channel's valence edge less the insulator's, and that for electrons is the insulator's conduction edge less the channel's. By our own rule, the glass's valence edge passes over one filled level for every 20 anions, which in oxides usually puts it 0.2 to 0.7 eV under the highest, and with nitrogen can put it further. Its conduction edge passes over up to as many empty levels that are spread over fewer than ten atoms.", "run_times": ["r²SCAN and HSE06 on the channel's crystal (4 atoms): 11 s on 16 vCPUs (Intel Xeon).", "melt, quench and vibrations of the glass with PET-MAD, 6 runs (100 atoms): 1,857 to 4,046 s each on 4 vCPUs (AMD EPYC).", "r²SCAN relaxation of the glass in the DFT code, 6 runs (100 atoms): 203 to 809 s each on 16 vCPUs (Intel Xeon).", "levels of the glass in the DFT code, once with HSE06 and twice with dielectric-dependent PBE0, 6 runs (100 atoms): 715 to 841 s each on 16 vCPUs (Intel Xeon).", "melt and quench of the insulator on the channel with PET-MAD, 10 runs (282 atoms): 498 to 2,034 s each on 16 vCPUs (AMD EPYC, Intel Xeon).", "r²SCAN relaxation of the stack in the DFT code, 10 runs (372 atoms): 534 to 1,043 s each on 16 vCPUs (AMD EPYC, Intel Xeon)."]}